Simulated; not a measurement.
{"formula": "CsBa2SnS4Cl", "space_group": "P2_1/c", "property": "relaxed structure and ground state", "method": {"name": "r²SCAN0", "program": "dft", "in_general": "The crystal is relaxed with density functional theory in a plane-wave PAW code, using r²SCAN0, a hybrid of r²SCAN with a quarter of exact exchange, with spin. DFT starts from a learned potential's guess (PET-MAD or PET-OMat) where that lies near the starting structure, and from the starting structure too where the guess goes far. A few collinear magnetic orders are tried wherever a moment survives, and the relaxation keeps the starting symmetry unless such an order lowers it. All this is at 0 K, for perfectly ordered crystals, without zero-point energy, spin–orbit coupling, a Hubbard U or long-range dispersion forces. Here r²SCAN relaxes each crystal first and searches its magnetic orders. r²SCAN0 then relaxes it again on a coarser k-mesh, and its energy is corrected to the usual mesh by the change that r²SCAN shows between the two. In HSE06, where we tested it, that leaves an error of about 2 meV per atom in an insulator, and up to 20 in a metal. Where both functionals give a crystal no moments and a gap of over 0.15 eV, and r²SCAN shows that the coarser mesh displaces its structure, that is corrected in the same way.", "caveats": ["r²SCAN0 is meant for wide gaps. In our tests, those that it put under 5 eV were 0.8 eV too wide on average."]}, "values": {"volume_Å3_per_atom": 31.21, "density_g_per_cm3": 4.08, "formation_energy_eV_per_atom": -1.896, "band_gap_eV": 4.85, "least_direct_gap_eV": 4.85, "magnetic_order": "none"}, "structure": {"cell": {"a": 10.009, "b": 8.879, "c": 12.644, "beta": 90.87}, "sites": [["Cs", "4e", 0.022, 0.0861, 0.3279], ["Ba", "4e", 0.2481, 0.6018, 0.4772], ["Ba", "4e", 0.4792, 0.0952, 0.3216], ["Sn", "4e", 0.2585, 0.1875, 0.599], ["S", "4e", 0.0622, 0.1764, 0.0587], ["S", "4e", 0.2816, 0.126, 0.7819], ["S", "4e", 0.2839, 0.5366, 0.9998], ["S", "4e", 0.4449, 0.1586, 0.0628], ["Cl", "4e", 0.2853, 0.6695, 0.7245]], "relaxed_in": "r²SCAN0", "starting_structure": "a measured one from the Crystallography Open Database", "before_relaxation": {"space_group": "P2_1/c", "cell": {"a": 9.946, "b": 8.793, "c": 12.532, "beta": 90.75}, "sites": [["Cs", "4e", 0.0214, 0.0842, 0.3283], ["Ba", "4e", 0.2477, 0.602, 0.4766], ["Ba", "4e", 0.4796, 0.0921, 0.3224], ["Sn", "4e", 0.2576, 0.1886, 0.5996], ["S", "4e", 0.0596, 0.1749, 0.0592], ["S", "4e", 0.2813, 0.1278, 0.7847], ["S", "4e", 0.2826, 0.5386, 0.9997], ["S", "4e", 0.4465, 0.1598, 0.0626], ["Cl", "4e", 0.2836, 0.6718, 0.726]]}}, "measured": ["Measured at 153 K: a = 9.946 Å, b = 8.793 Å, c = 12.532 Å and β = 90.75° (Li et al., Journal of Solid State Chemistry, 2015; COD 1561913). The relaxed volume is 2.5% larger. In the measured cell, the relaxed fractional coordinates put every atom within 0.04 Å of its measured place."], "notes_on_the_results": {"notes": ["Relaxed CsBa₂SnS₄Cl: space group P2_1/c, 36 atoms in the primitive cell, 31.21 Å³ per atom, 4.08 g/cm³", "Neighbours: Cs has 7 S at 3.53 to 4.00 Å, 2 Cl at 3.73 and 3.81 Å and 1 Sn at 3.84 Å. Ba1 has 6 S at 3.16 to 3.27 Å and 2 Cl at 3.20 and 3.81 Å. Ba2 has 6 S at 3.20 to 3.77 Å, 2 Cl at 3.21 and 3.27 Å and 1 Sn at 3.76 Å [1 more S at 4.21 Å]. Sn has 4 S (2 at 2.36, 1 at 2.37 and 1 at 2.38 Å) [SnS₄ tetrahedron, angles 105 to 114°]. S1 has 1 Sn at 2.36 Å, 2 Ba at 3.20 and 3.27 Å and 3 Cs (1 at 3.53, 1 at 3.62 and 1 at 4.00 Å). S2 and S3 have 1 Sn at 2.37 to 2.38 Å, 3 Ba at 3.20 to 3.38 Å and 2 Cs at 3.55 to 3.82 Å. S4 has 1 Sn at 2.36 Å and 4 Ba (3 at 3.16 to 3.33 and 1 at 3.77 Å). Cl has 4 Ba (3 at 3.20 to 3.27 and 1 at 3.81 Å) and 2 Cs at 3.73 and 3.81 Å.", "Formation energy: −1.896 eV per atom, from bcc Cs (space group Im-3m), bcc Ba (space group Im-3m), grey Sn (space group Fd-3m), orthorhombic S₈ (space group Fddd) and Cl₂ molecules.", "Magnetism: no moments.", "r²SCAN had relaxed the crystal to 31.47 Å³ per atom.", "Band gap (r²SCAN0): 4.85 eV, direct, at Γ. On this structure r²SCAN's gap is 3.25 eV, and direct. r²SCAN0 is meant for wide gaps. In our tests, those that it put under 5 eV were 0.8 eV too wide on average."]}, "run_times": {"this_calculation": ["The learned potential PET-MAD, first guess at the structure, which DFT may not use (36 atoms): 11 s on 4 vCPUs (Intel Xeon).", "r²SCAN single point, 3 runs (36 atoms): from 13 s to 32 s (both of those: 36 k-points) on 16 vCPUs, summing to 64 s.", "r²SCAN single point (36 atoms, 4 k-points): 15 s on 4 vCPUs (AMD EPYC).", "r²SCAN relaxation (36 atoms, 12 k-points, 5 steps): 14 s on 16 vCPUs (AMD EPYC).", "r²SCAN0 relaxation (36 atoms, 4 k-points, 6 steps): 98 s on 32 vCPUs (Intel Xeon).", "r²SCAN single point with band energies, 3 runs (36 atoms, 12 k-points): from 26 s (bands at 20 k-points) to 2.9 min (bands at 34 k-points) on 16 vCPUs (Intel Xeon), summing to 3.9 min.", "r²SCAN0 single point with band energies (36 atoms, 4 k-points, bands at 2 k-points): 54 s on 32 vCPUs (Intel Xeon).", "Together these used 2.8 vCPU-hours."]}}